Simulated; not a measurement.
{"formula": "SrGaPO", "space_group": "P6_3mc", "property": "spin–orbit splittings at the band edges", "method": {"name": "r²SCAN with spin–orbit coupling", "program": "dft", "known_error": "In our tests on 11 semiconductors with no atom heavier than tellurium, r²SCAN's split-off energies were typically 5% under the measured ones (in Carrier and Wei, arXiv:cond-mat/0403409), while its gaps are usually too narrow, and its spin splittings have had only one test against measurement (Sakano et al., arXiv:1205.3005)."}, "notes": ["The bands, and so the gap, were made self-consistent with spin–orbit coupling, with no atom moved.", "The remaining notes are on the crystal's structure and ground state.", "The gap in r²SCAN is typically 20 to 30% too narrow, by our tests."], "structure": {"cell": {"a": 3.932, "c": 11.705}, "sites": [["Sr", "2b", "1/3", "2/3", 0], ["Ga", "2a", 0, 0, 0.2289], ["P", "2b", "1/3", "2/3", 0.2979], ["O", "2a", 0, 0, 0.0703]], "relaxed_in": "r²SCAN", "starting_structure": "a guess, made by putting other elements into another crystal's structure, and relaxing or resizing it with learned potentials"}, "values": {"r²SCAN_gap_without_the_coupling_eV": 2.38, "r²SCAN_gap_with_the_coupling_eV": 2.35, "valence_top_at": "Γ", "conduction_bottom_at": "M", "valence_spin_splitting_meV": 0, "valence_spin_splitting_coefficient_α_eV_Å": "under 0.05", "conduction_spin_splitting_meV": 0, "conduction_spin_splitting_coefficient_α_eV_Å": "under 0.05"}, "ground_state": {"method": "r²SCAN", "program": "dft", "energy_above_hull_meV_per_atom": 0, "magnetic_order": "none"}, "notes_on_the_results": {"notes": ["Without the coupling, neither edge is a threefold level that lies clear of the other bands, so no split-off energy is given.", "Spins at the valence edge: the band's two branches lie within 1 meV of each other. Near Γ they have no splitting that is linear in k, or one with a coefficient under 0.05 eV Å.", "Spins at the conduction edge: the band's two branches lie within 1 meV of each other. Near M they have no splitting that is linear in k, or one with a coefficient under 0.05 eV Å."]}, "run_times": {"this_property": ["r²SCAN+SOC single point with band energies (8 atoms, 72 k-points, with a search for the band edges over many further k-points): 15 s on 16 vCPUs (AMD EPYC)."]}}